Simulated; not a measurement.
{"material": "amorphous Si₅₈Ca₃₃Zr₉ oxide", "nominal_atomic_percent": {"Ca": 12.36, "O": 62.55, "Si": 21.72, "Zr": 3.37}, "how_its_cells_were_made": "The learned potential PET-MAD-S 1.6 cooled 6 melts of about 100 atoms (starting temperature 3700 to 4300 K) at 81 to 94 K/ps, with its pressure corrected to DFT's, to 45% of their starting temperature, and then to 300 K in a few ps. VASP, in r²SCAN+rVV10 without spin, then relaxed each glass's atoms and volume at 0 K. Springs kept the hot anions from pairing. So fast a quench leaves more disorder than a real glass has, and the composition may really crystallise or unmix.", "cell": "Number 2 of 6. One cell's values scatter about the glass's.", "atoms_in_the_cell": {"Ca": 12, "O": 62, "Si": 21, "Zr": 4}, "structure": {"method": "A learned potential's quench, last relaxed in r²SCAN+rVV10 by our DFT code.", "cubic_cell_side_angstrom": 11.029, "positions_angstrom": {"Ca": [[10.66, 0.7, 10.32], [5.33, 1.56, 2.64], [7.46, 4.29, 8.15], [4.39, 1.83, 6.9], [5.05, 3.05, 10.32], [9.68, 4.21, 5.21], [8.02, 7.65, 6.17], [2.7, 6.16, 3.29], [1.75, 3.27, 1.65], [1.0, 3.3, 8.21], [2.67, 8.98, 5.89], [5.36, 10.5, 0.03]], "O": [[10.4, 6.57, 6.5], [3.94, 7.56, 7.74], [1.43, 10.59, 6.65], [1.42, 7.43, 4.88], [5.24, 10.23, 2.25], [6.85, 7.63, 8.41], [4.23, 7.91, 2.57], [10.21, 0.99, 5.72], [5.95, 4.53, 3.9], [9.12, 1.63, 1.16], [2.15, 4.04, 3.8], [4.46, 10.46, 6.84], [0.71, 0.73, 3.45], [10.21, 4.84, 8.57], [8.08, 8.74, 2.67], [8.39, 0.94, 9.87], [6.55, 8.09, 0.11], [5.66, 0.78, 4.91], [5.36, 3.58, 1.53], [9.88, 6.81, 0.79], [1.61, 5.66, 7.76], [8.79, 2.99, 6.83], [10.32, 3.93, 1.41], [1.77, 0.05, 9.38], [8.21, 3.48, 10.55], [10.74, 8.8, 2.47], [10.62, 9.92, 8.59], [2.84, 6.85, 10.09], [0.66, 3.39, 5.93], [2.59, 1.64, 5.02], [1.34, 2.14, 10.71], [8.07, 6.04, 9.97], [6.51, 1.46, 0.51], [4.79, 9.22, 4.66], [6.68, 9.46, 6.3], [1.42, 7.23, 1.27], [3.05, 2.32, 8.7], [3.87, 1.1, 10.8], [9.81, 2.4, 3.59], [4.14, 9.16, 9.65], [1.82, 8.71, 8.39], [3.06, 1.53, 2.45], [10.59, 1.61, 8.27], [4.63, 6.02, 5.59], [9.8, 8.36, 4.79], [10.41, 5.9, 3.97], [6.35, 2.07, 8.47], [0.82, 5.21, 10.62], [8.69, 8.68, 9.82], [7.27, 5.46, 6.11], [11.03, 9.03, 10.95], [10.74, 7.26, 8.99], [6.74, 5.88, 1.73], [6.43, 10.53, 9.04], [5.03, 4.64, 8.44], [9.36, 10.75, 3.62], [6.63, 7.09, 4.21], [3.21, 3.73, 6.29], [8.29, 0.49, 7.37], [7.85, 3.58, 2.48], [2.92, 5.15, 1.18], [2.8, 10.21, 3.61]], "Si": [[9.51, 1.57, 7.07], [5.54, 10.37, 5.56], [10.26, 8.67, 9.56], [3.11, 8.07, 9.09], [2.33, 0.78, 3.63], [7.51, 7.55, 9.93], [10.98, 7.91, 1.16], [6.43, 4.42, 2.33], [1.16, 10.22, 8.13], [7.94, 1.95, 0.04], [10.89, 7.04, 4.93], [4.19, 9.43, 3.16], [7.32, 0.79, 8.61], [2.57, 1.39, 9.94], [2.02, 6.06, 0.24], [0.05, 6.07, 7.94], [10.3, 0.92, 4.15], [9.29, 2.95, 2.14], [6.12, 5.75, 4.98], [9.45, 9.15, 3.38], [2.07, 3.26, 5.19]], "Zr": [[6.42, 7.74, 2.22], [3.74, 5.42, 7.3], [9.77, 5.1, 10.73], [5.53, 9.09, 8.04]]}}, "density": {"method": "The volume that VASP's r²SCAN+rVV10 gave after the learned potential's quench.", "known_error": "It was 4% from the measured density (root mean square) in 45 oxide glasses and dense films.", "g_per_cm3": 3.01}, "thermal_conductivity": {"method": "Calculated by the harmonic theory of Allen and Feldman, in r²SCAN+rVV10 without spin, by our plane-wave PAW DFT code. That relaxed the cell's atoms again at its volume, to 0.003 eV/Å, and found its force constants by perturbation theory, at 500 eV and Γ. They were interpolated to 4×4×4 wavevectors, with the long-ranged forces of the Born charges. A mode's diffusivity sums its couplings to the others by the heat flux, and we gave that sum's delta function a Gaussian's standard deviation of 1.3 meV, which is four spacings of the lower half of the modes. The modes have Bose–Einstein statistics, and the structure is frozen at every temperature. Anharmonicity, the long free paths of sound waves, any electrons' heat and a film's interfaces are left out.", "known_error": "It usually reads low, and it failed its check on films. For about 55 bulk oxide glasses at room temperature, it gave a median 0.8 of the measured value, and 0.65 to 1.1 for eight in ten. About a quarter of those were measured as diffusivities, which we multiplied by our own heat capacities. For 19 oxide and nitride films the median was 0.8 too, but that range was 0.5 to 1.6, and it predicted the changes between one laboratory's films no better than assuming none. In–Zn and In–Ga–Zn oxides read 0.45 to 0.75, and no oxide of Hf or Zr could be checked. Other temperatures are nearly unchecked, and the cold values can be much lower still, as Si₃N₄'s was at 100 K.", "at_300_k_w_per_m_k": 0.778, "along_x_y_and_z_at_300_k_w_per_m_k": [0.712, 0.757, 0.865], "by_temperature_w_per_m_k": {"100 K": 0.435, "150 K": 0.578, "200 K": 0.67, "250 K": 0.733, "300 K": 0.778, "400 K": 0.839, "500 K": 0.877, "600 K": 0.902}}, "dielectric_response": {"method": "Perturbation theory in r²SCAN+rVV10 by our DFT code, on a shifted 2×2×2 mesh, with the ions' part from the harmonic modes at Γ. One soft mode can dominate that part in a cell.", "known_error": "These weren't themselves checked against measurements. In 356 oxide cells both constants were a median 2% above those of a method in VASP, whose static constant erred by about 25% against measured oxides. That one was 1.6 to 1.8 times too high for five of nine films with much La or Zr, and only 0.4 to 0.6 of the four highest measured constants, those of Nb₂O₅, SrTa₂O₆, LaLuO₃ and a bismuth borate.", "electronic_dielectric_constant": 2.76, "static_dielectric_constant": 8.55, "mean_born_charges_e": {"Ca": 2.38, "O": -1.83, "Si": 3.18, "Zr": 4.47}}, "run_times": ["r²SCAN+rVV10 relaxation, perturbation theory with a field and Allen–Feldman sums in our DFT code (99 atoms): 412 s on 16 vCPUs (AMD EPYC)."]}